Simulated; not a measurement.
{"formula": "Hg3O2Cl2", "space_group": "P2_1/c", "property": "Seebeck coefficient against doping and temperature", "of": {"carriers": "holes"}, "method": {"name": "Boltzmann equation at a constant relaxation time, on r²SCAN's bands with spin–orbit coupling", "program": "The DFT code and BoltzTraP2 26.3.1", "known_error": "In our tests on 18 doped crystals with gaps under 1 eV in r²SCAN, it missed 76 measured coefficients by 24 μV/K in the median, and nine in ten by under 100."}, "notes": ["BoltzTraP2 interpolated the bands from 216 k-points that symmetry leaves distinct, and misses further points near the edges by about 1 meV.", "The undoped values hang on the gap, and the coefficient above all on the assumption that electrons and holes have the same relaxation time. At 300 K they hold only for a perfect crystal, since a real one's defects can outnumber so few carriers. At 300 K the coefficient can be tens of μV/K off, since the sums count no state over 18 kT from the Fermi level.", "Each mass is that of one parabolic band with as many holes and the same conductivity or Seebeck coefficient. Those are of the holes alone, and count the undoped crystal's own among them.", "The values without an axis are for grains of all orientations side by side. In so low a symmetry the axes are the conductivity's principal ones, which are found anew at each doping and temperature.", "While one sign of carrier conducts, the coefficient depends on how the relaxation time changes with energy, and not on its length. The second set of values has scattering in proportion to the density of states, which in doped crystals missed measurements by more, nearly always falling short, and sometimes had the wrong sign.", "Doping only moves the Fermi level in the static crystal's bands, which is crude at 10²¹ per cm³. Phonon drag and polarons are left out, and whether the crystal can be so doped or so heated isn't calculated."], "caution": "Some of these results are doubtful; see the notes after them.", "values": {"net_doping_per_cm3": [1e+18, 1e+19, 1e+20, 1e+21], "seebeck_coefficient_microvolt_per_K": {"300 K": [677, 480, 286, 114], "600 K": [-92, 528, 366, 175], "900 K": [-244, -99, 368, 206]}, "seebeck_coefficient_with_scattering_by_density_of_states_microvolt_per_K": {"300 K": [592, 395, 209, 71], "600 K": [-493, -220, 287, 126], "900 K": [-293, -346, -247, 147]}, "seebeck_coefficient_by_axis_microvolt_per_K": {"best conducting": {"300 K": [704, 506, 310, 123], "600 K": [-102, 550, 374, 178], "900 K": [-281, -102, 384, 206]}, "second": {"300 K": [672, 474, 280, 112], "600 K": [-51, 532, 366, 178], "900 K": [-232, -69, 374, 209]}, "third": {"300 K": [639, 441, 249, 92], "600 K": [-125, 458, 340, 158], "900 K": [-206, -129, 308, 198]}}, "conductivity_over_relaxation_time_1e18_per_ohm_m_s": {"300 K": [0.012, 0.12, 1.2, 11], "600 K": [0.036, 0.1, 1.0, 9.3], "900 K": [0.52, 0.34, 0.86, 7.7]}, "conductivity_over_relaxation_time_by_axis_1e18_per_ohm_m_s": {"best conducting": {"300 K": [0.014, 0.14, 1.5, 16], "600 K": [0.04, 0.14, 1.4, 14], "900 K": [0.62, 0.38, 1.2, 11]}, "second": {"300 K": [0.013, 0.13, 1.3, 12], "600 K": [0.036, 0.11, 1.1, 10], "900 K": [0.51, 0.34, 0.94, 8.5]}, "third": {"300 K": [0.008, 0.08, 0.76, 5.3], "600 K": [0.032, 0.056, 0.51, 4.2], "900 K": [0.44, 0.3, 0.42, 3.4]}}, "undoped_seebeck_coefficient_microvolt_per_K": {"300 K": -672, "600 K": -353, "900 K": -251}, "undoped_seebeck_coefficient_with_scattering_by_density_of_states_microvolt_per_K": {"300 K": -872, "600 K": -433, "900 K": -286}, "undoped_seebeck_coefficient_by_axis_microvolt_per_K": {"best conducting": {"300 K": -772, "600 K": -405, "900 K": -283}, "second": {"300 K": -635, "600 K": -338, "900 K": -241}, "third": {"300 K": -559, "600 K": -295, "900 K": -218}}, "undoped_conductivity_over_relaxation_time_1e18_per_ohm_m_s": {"300 K": 0.00012, "600 K": 0.058, "900 K": 0.56}, "undoped_conductivity_over_relaxation_time_by_axis_1e18_per_ohm_m_s": {"best conducting": {"300 K": 0.00015, "600 K": 0.07, "900 K": 0.67}, "second": {"300 K": 0.00012, "600 K": 0.056, "900 K": 0.55}, "third": {"300 K": 9.4e-05, "600 K": 0.047, "900 K": 0.47}}, "undoped_carriers_of_each_sign_per_cm3": {"300 K": 1100000000000000.0, "600 K": 5.5e+17, "900 K": 5.5e+18}, "fermi_level_below_the_valence_band_top_eV": {"300 K": [-0.13, -0.07, -0.01, 0.08], "600 K": [-0.32, -0.21, -0.09, 0.05], "900 K": [-0.41, -0.35, -0.19, 0.0]}, "conductivity_mass_in_electron_masses": {"300 K": [2.4, 2.4, 2.4, 2.5], "600 K": [2.8, 2.8, 2.8, 3.0], "900 K": [3.4, 3.4, 3.4, 3.7]}, "seebeck_mass_in_electron_masses": {"300 K": [4.2, 4.2, 4.2, 4.2], "600 K": [4.0, 4.0, 4.0, 3.8], "900 K": [3.6, 3.6, 3.5, 3.4]}, "highest_power_factor_over_relaxation_time_1e10_W_per_m_K2_s": {"300 K": 15, "600 K": 28, "900 K": 33}, "doping_at_that_power_factor_per_cm3": {"300 K": 6e+20, "600 K": 1e+21, "900 K": 1e+21}, "seebeck_coefficient_at_that_power_factor_microvolt_per_K": {"300 K": 150, "600 K": 175, "900 K": 206}, "gap_of_these_bands_eV": 0.52}, "structure": {"cell": {"a": 6.314, "b": 6.947, "c": 6.903, "beta": 113.52}, "sites": [["Hg", "2a", 0, 0, 0], ["Hg", "4e", 0.4188, 0.1388, 0.7643], ["O", "4e", 0.3283, 0.1039, 0.0625], ["Cl", "4e", 0.2161, 0.6234, 0.9523]], "relaxed_in": "r²SCAN", "starting_structure": "a calculated one from the Materials Project"}, "ground_state": {"method": "r²SCAN", "program": "dft", "energy_above_hull_meV_per_atom": 9, "magnetic_order": "none"}, "notes_on_the_results": {"notes": ["The undoped crystal's own electrons and holes change the coefficient by 10 μV/K or more up to 10¹⁹ per cm³ at 600 K and up to 10²⁰ at 900 K, and the second set's often at heavier doping and lower temperature too. Those values, of which some even have their sign reversed, hang on the gap, and on giving electrons and holes the same relaxation time. r²SCAN usually makes a gap too narrow. HSE06 gives these bands a gap of 1.29 eV.", "The bands have a gap of 0.52 eV, against a gap of 0.57 eV without spin–orbit coupling.", "Within 0.3 eV of their top, the valence bands have maxima at Γ (one valley), at a point near k = (0.5, 0.35, 0) (2 valleys, 0.03 eV lower), at a point near k = (0.12, 0, −0.17) (2 valleys, 0.13 eV lower) and at Γ (one valley, 0.23 eV lower). Here k is in the reciprocal axes of the conventional cell. Valleys with a barrier of under 15 meV between them count as one.", "The highest power factor is sought among the dopings of 10¹⁷ to 10²¹ per cm³ that give the coefficient the carriers' own sign, and leave the Fermi level within 0.5 eV of the gap. At 600 and 900 K it is still rising at one of those limits.", "The remaining notes are on the crystal's structure and ground state.", "Another structure of this formula, a measured one (COD 2106236) in space group P2_1/c too but with its atoms arranged differently, lies 8 meV per atom below the crystal.", "At its size, the gap in r²SCAN is typically 20 to 40% too narrow, by our tests, and can be under half the real one."]}, "run_times": {"this_property": ["r²SCAN+SOC single point with band energies, 3 runs (14 atoms, 72 k-points): from 26 s (bands at 48 k-points) to 47 s (bands at 132 k-points) on 16 vCPUs (AMD EPYC), summing to 1.7 min.", "BoltzTraP2, band interpolation and Boltzmann transport (14 atoms, 10 bands, 216 irreducible k-points): 5 s on 4 vCPUs (AMD EPYC).", "BoltzTraP2, band interpolation and search for valleys (14 atoms, 10 bands, 216 irreducible k-points): 3 s on 4 vCPUs (AMD EPYC).", "Together these used 27 vCPU-minutes."]}}